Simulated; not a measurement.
{"formula": "Ba2CaMoO6", "space_group": "C2/m", "property": "effective masses", "method": {"name": "r²SCAN without spin–orbit coupling or phonons, as the bare bands' conductivity masses, averaged over each edge's carriers at 300 K", "program": "The DFT code and BoltzTraP2 26.3.1", "known_error": "We have no test on bands as narrow as its holes', whose masses depend strongly on the functional, and whose real carriers often hop as small polarons, while in our tests the electrons' masses of 12 semiconductors were 8% off HSE06's."}, "notes": ["A carrier's mass is the harmonic mean over directions.", "The distance to the next band is the least at one k-point, among the states within 0.1 eV of the edge.", "Coordinates of k are in the reciprocal axes of the conventional cell.", "The remaining notes are on the crystal's structure and ground state.", "The gap in r²SCAN is typically 20 to 30% too narrow, by our tests."], "values": {"electron_mass_mₑ": 0.98, "electron_masses_by_direction_mₑ": {"along b": 0.92, "at 4° from c": 0.94, "at 4° from the normal to the bc plane": 1.1}, "electron_density_of_states_mass_mₑ": 1.9, "effective_density_of_conduction_states_at_300_K_per_cm3": 6.5e+19, "conduction_bottom_at": "zone-boundary point k = (1, 0, 0)", "distance_to_the_next_conduction_band_eV": 0.77, "hole_mass_mₑ": 3.2, "hole_masses_by_direction_mₑ": {"along c": 3.0, "along b": 3.1, "normal to the bc plane": 3.5}, "hole_density_of_states_mass_mₑ": 11, "effective_density_of_valence_states_at_300_K_per_cm3": 9.4e+20, "valence_top_at": "zone-boundary point k = (0.5, 0.5, −0.5)", "distance_to_the_next_valence_band_eV": 0.0}, "structure": {"cell": {"a": 10.265, "b": 5.923, "c": 5.954, "beta": 125.35}, "sites": [["Ba", "4i", 0.2498, 0, 0.7487], ["Ca", "2a", 0, 0, 0], ["Mo", "2d", 0, 0.5, 0.5], ["O", "4i", 0.2721, 0, 0.2339], ["O", "8j", 0.0197, 0.2708, 0.2925]], "relaxed_in": "r²SCAN", "starting_structure": "a calculated one from the Open Quantum Materials Database"}, "ground_state": {"method": "r²SCAN", "program": "dft", "energy_above_hull_meV_per_atom": 0, "magnetic_order": "none"}, "notes_on_the_results": {"notes": ["The remaining notes are on the crystal's structure and ground state.", "The crystal's relaxation began in space group P2_1/c with 20 atoms in the primitive cell, and ended within 0.03 Å of the higher symmetry of space group C2/m."]}, "run_times": {"this_property": ["r²SCAN single point with band energies (10 atoms, 4×4×4 k-mesh, bands at 100 k-points): 34 s on 4 vCPUs (Intel Xeon).", "r²SCAN single point with band energies, 4 runs (10 atoms, 4×4×4 k-mesh): from 6 s to 26 s (both of those: bands at 320 k-points) on 16 vCPUs, summing to 48 s.", "BoltzTraP2, band interpolation and Boltzmann transport (10 atoms, 9 bands, 625 irreducible k-points): 9 s on 4 vCPUs (Intel Xeon).", "Together these used 16 vCPU-minutes."]}}